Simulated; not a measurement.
{"formula": "C15H19NO2", "space_group": "P-1", "property": "refractive index and optical absorption", "method": {"name": "r²SCAN+rVV10 by independent particles, moved to HSE06's gap, without excitons, local fields, phonons or spin–orbit coupling", "program": "dft", "known_error": "In our tests on three crystals of molecules or rare-gas atoms the refractive index was 6 to 9% too high, partly because their relaxed cells are denser than the measured ones."}, "notes": ["Local fields, which are strong in a molecule or a molecular ion, would lower the index most along its bonds, and can halve the birefringence, though they hardly changed a carbonate's.", "The onsets rest on HSE06's gap, which is too narrow in such crystals, and leave out excitons, which lower a real edge and so take back much of that error, or reverse it. In our two tests, that gap lay 0.3 and 0.4 eV above the measured edge of absorption.", "Coordinates of k are in the reciprocal axes of the conventional cell.", "The remaining notes are on the crystal's structure and ground state.", "In a crystal of molecules, the gap in r²SCAN+rVV10 was typically 35 to 45% narrower than by G₀W₀ in our tests."], "values": {"refractive_index_at_long_wavelengths": 1.67, "electronic_permittivity": 2.8, "refractive_index_at_589_nm": 1.69, "refractive_index_at_589_nm_by_polarisation": {"at 34° from c": 1.65, "at 10° from b": 1.67, "at 22° from a": 1.75}, "birefringence_at_long_wavelengths": 0.096, "birefringence_at_589_nm": 0.106, "abbe_number": 53, "onset_of_direct_absorption_at_1_per_μm_eV": 5.76, "onset_above_band_gap_eV": 0.02, "onset_of_direct_absorption_at_10_per_μm_eV": 5.84, "direct_absorption_at_589_nm_per_μm": 0, "efficiency_of_an_ideal_solar_cell_0.5_μm_thick_by_direct_absorption_percent": 0.0}, "structure": {"cell": {"a": 7.972, "b": 8.529, "c": 9.379, "alpha": 99.74, "beta": 98.19, "gamma": 110.06}, "sites": [["C", "2i", -0.0049, 0.3088, 0.1616], ["C", "2i", 0.066, 0.2547, 0.2959], ["C", "2i", 0.1126, 0.3161, 0.0717], ["C", "2i", 0.1542, 0.1355, 0.2245], ["C", "2i", 0.2167, 0.5778, 0.4364], ["C", "2i", 0.2428, 0.4093, 0.3877], ["C", "2i", 0.2548, 0.1841, 0.7262], ["C", "2i", 0.2625, 0.267, 0.1444], ["C", "2i", 0.2864, 0.7537, 0.1981], ["C", "2i", 0.3469, 0.3767, 0.7552], ["C", "2i", 0.3796, 0.4131, 0.2837], ["C", "2i", 0.3894, 0.1103, 0.6691], ["C", "2i", 0.3981, 0.8763, 0.1153], ["C", "2i", 0.4307, 0.7312, 0.3122], ["C", "2i", 0.4422, -0.0036, 0.7622], ["H", "2i", 0.0322, 0.7962, 0.6374], ["H", "2i", 0.0556, 0.019, 0.1469], ["H", "2i", 0.1136, 0.3642, 0.9717], ["H", "2i", 0.1182, 0.6485, 0.8491], ["H", "2i", 0.1047, 0.586, 0.3592], ["H", "2i", 0.124, 0.1438, 0.6479], ["H", "2i", 0.1862, 0.5887, 0.5467], ["H", "2i", 0.1902, 0.6325, 0.1267], ["H", "2i", 0.2093, 0.8148, 0.2594], ["H", "2i", 0.2414, 0.1029, 0.3058], ["H", "2i", 0.2229, 0.1487, 0.8286], ["H", "2i", 0.2945, 0.3735, 0.4864], ["H", "2i", 0.3467, 0.2289, 0.0748], ["H", "2i", 0.3276, 0.9189, 0.8032], ["H", "2i", 0.3183, 0.9364, 0.0567], ["H", "2i", 0.3407, 0.0461, 0.5516], ["H", "2i", 0.4456, 0.8056, 0.0318], ["H", "2i", 0.4854, 0.3729, 0.3341], ["H", "2i", 0.4874, 0.9079, 0.6945], ["O", "2i", 0.2755, 0.4813, 0.7844], ["O", "2i", 0.3811, 0.7234, 0.4503], ["N", "2i", 0.4774, 0.5822, 0.2608]], "relaxed_in": "r²SCAN+rVV10", "starting_structure": "a measured one from the Crystallography Open Database"}, "ground_state": {"method": "r²SCAN+rVV10", "program": "dft", "energy_above_hull_meV_per_atom": 165, "magnetic_order": "none"}, "notes_on_the_results": {"notes": ["Every transition is moved up by 0.99 eV, which makes the least direct gap 5.75 eV, as in HSE06. That is also its band gap, to within 0.02 eV.", "The transition across r²SCAN+rVV10's least direct gap, at the zone-boundary point k = (0.5, 0, −0.5), is forbidden or nearly so: its Kane energy 2|p|²/m is under 0.01 eV. The first transition at that point whose mean Kane energy is 1 eV or more lies 0.13 eV higher. But absorption is strong just above that gap, so the transition across the least direct gap doesn't describe the edge.", "Some polarisation reaches 1 per μm at 5.75 eV, and at 5.87 eV all of them do, a spread of 0.12 eV. The first polarisation lies at 35° from a and the last at 7° from b, 82° apart.", "Up to 13 eV, the mean ε₂, smoothed by 0.1 eV, has a peak of 1.4 at 6.4 eV.", "The remaining notes are on the crystal's structure and ground state.", "Its volume ends 8% smaller than in the measured structure from which it began. The calculation leaves out thermal and zero-point expansion."]}, "run_times": {"this_property": ["HSE06 single point with band energies (74 atoms, 12 k-points, bands at 7 k-points): 49 s on 16 vCPUs (Intel Xeon).", "r²SCAN+rVV10 single point with independent-particle optics (74 atoms, 36 k-points, 252 bands, k·p interpolation between the k-points): 63 s on 16 vCPUs (Intel Xeon).", "r²SCAN+rVV10 single point with independent-particle optics (74 atoms, 36 k-points, 1 k-point for the optics, 110 empty bands): 51 s on 16 vCPUs (Intel Xeon).", "Together these used 43 vCPU-minutes."]}}